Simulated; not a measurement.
{"formula": "SrCu6Al", "space_group": "Immm", "property": "orbital make-up of the electronic states", "method": {"name": "r²SCAN, with Löwdin's projections of the states", "program": "our DFT code", "known_error": "In our tests on 61 crystals, our DFT code and VASP agreed within 0.05 eV on a centre and 1 point on a share nine times in ten, but another choice of orbitals often changes a share by 10 to 60% of itself, and typically moves a centre by 0.1 eV, or by 0.3 for an early metal's d and 0.7 for a metal's p."}, "notes": ["Our DFT code projects the states on free atoms' orbitals, made orthogonal by Löwdin's method, and our own script averages over energy, so counts and shares are approximate.", "A shell's centre is the mean energy of the middle 80% of its filled states, over all its element's atoms, and its marks are the means around their 10% and 90% points. Its count includes its share of the bonds, so a formally empty shell has one too.", "Energies are from the Fermi level, and states are counted down to −12 eV, or −17 for Al 3p. A shell may have gaps between its marks, so its centre is a mean and needn't be a level. Weight in a distant band can pull a mark far out, and the centre too.", "Densities of states are of both spins, and are converged to about 5%, except beside narrow peaks and in dips. Those at the Fermi level are averaged over about 0.1 eV, so beside a steep edge they take in its tail.", "The empty d shell of Sr is projected on for the shares, and not for the counts.", "The d shell of Sr is wide enough to take in part of the neighbours' states, so its weight at the Fermi level can be too high."], "caution": "Some of these results are doubtful; see the notes after them.", "values": {"filled_shells": {"Cu 3d": {"electrons_per_atom": 9.8, "centre_eV": -3.11, "lower_mark_eV": -4.3, "upper_mark_eV": -2.1}, "Al 3p": {"electrons_per_atom": 3.0, "centre_eV": -3.16, "lower_mark_eV": -6.2, "upper_mark_eV": -0.4}}, "states_at_the_fermi_level_per_eV_per_atom": 0.37, "mean_states_per_eV_per_atom_in_ranges_from_the_fermi_level": {"−1.5 to 0 eV": 0.39, "−0.3 to 0 eV": 0.36, "0 to 0.3 eV": 0.37, "0 to 1.5 eV": 0.37}, "shares_at_the_fermi_level_percent": {"Al 3p": 21, "Cu 3d": 21, "Sr 4d": 16, "the rest": 42}, "states_at_the_fermi_level_per_eV_per_atom_of_its_element": {"Sr 4d": 0.48, "Cu 3d": 0.1, "Al 3p": 0.62}}, "structure": {"cell": {"a": 4.206, "b": 5.882, "c": 10.546}, "sites": [["Sr", "2a", 0, 0, 0], ["Cu", "4j", 0.5, 0, 0.369], ["Cu", "8l", 0, 0.2105, 0.3007], ["Al", "2c", 0.5, 0.5, 0]], "relaxed_in": "r²SCAN", "starting_structure": "a calculated one from the Alexandria database"}, "ground_state": {"method": "r²SCAN", "program": "our DFT code", "energy_above_hull_meV_per_atom": 68, "magnetic_order": "none"}, "notes_on_the_results": {"notes": ["Within 1.5 eV of the Fermi level the density of states, per eV and atom and averaged over about 0.1 eV, is highest (0.43) at −1.05 eV. Within 1.5 eV of the Fermi level it is lowest (0.31) at +1.15 eV.", "The rest of the states lies in shells that aren't named, such as most elements' outer s, or in no orbital, as between the atoms. At the Fermi level it is so large that the named shells are a poor description. Most metals' empty p shells aren't projected on, so their neighbours' counts and shares take in part of that weight."]}, "run_times": {"this_property": ["Our DFT code, r²SCAN single point with density of states, 2 runs (8 atoms, 9×9×9 k-mesh, 17×17×17 k-mesh for the density of states): 37 to 42 s each on 16 vCPUs (AMD EPYC).", "Of these, the runs added for the analysis of the shells (methods run: r²SCAN) used 11 vCPU-minutes.", "Of these, the runs added for the analysis of the Fermi level (methods run: r²SCAN) used 9.9 vCPU-minutes.", "A calculation may also rest on runs that weren't added for it."]}}